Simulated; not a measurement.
{"formula": "ScRh4Si2", "space_group": "Pnma", "property": "orbital make-up of the electronic states", "method": {"name": "r²SCAN, with Löwdin's projections of the states", "program": "our DFT code", "known_error": "In our tests on 61 crystals, our DFT code and VASP agreed within 0.05 eV on a centre and 1 point on a share nine times in ten, but another choice of orbitals often changes a share by 10 to 60% of itself, and typically moves a centre by 0.1 eV, or by 0.3 for an early metal's d and 0.7 for a metal's p."}, "notes": ["Our DFT code projects the states on free atoms' orbitals, made orthogonal by Löwdin's method, and our own script averages over energy, so counts and shares are approximate.", "A shell's centre is the mean energy of the middle 80% of its filled states, over all its element's atoms, and its marks are the means around their 10% and 90% points. Its count includes its share of the bonds, so a formally empty shell has one too.", "Energies are from the Fermi level, and states are counted down to −12 eV, or −17 for Sc 3d and Si 3p. A shell may have gaps between its marks, so its centre is a mean and needn't be a level. Weight in a distant band can pull a mark far out, and the centre too.", "Densities of states are of both spins, and are converged to about 5%, except beside narrow peaks and in dips. Those at the Fermi level are averaged over about 0.1 eV, so beside a steep edge they take in its tail.", "The rest of the states lies in shells that aren't named, such as most elements' outer s, or in no orbital, as between the atoms. Most metals' empty p shells aren't projected on, so their neighbours' counts and shares take in part of that weight.", "The d shell of Sc is wide enough to take in part of the neighbours' states, so its weight in the filled states and at the Fermi level can be too high."], "structure": {"cell": {"a": 11.007, "b": 4.031, "c": 8.866}, "sites": [["Sc", "4c", 0.1755, 0.25, 0.1429], ["Rh", "4c", 0.1579, 0.25, 0.4906], ["Rh", "4c", 0.2332, 0.25, 0.802], ["Rh", "4c", 0.439, 0.25, 0.171], ["Rh", "4c", 0.498, 0.25, 0.616], ["Si", "4c", 0.362, 0.25, 0.4127], ["Si", "4c", 0.4403, 0.25, 0.8816]], "relaxed_in": "r²SCAN", "starting_structure": "a calculated one from the Materials Cloud three-dimensional crystals database, as copied in the data set Massive Atomic Diversity"}, "values": {"filled_shells": {"Sc 3d": {"electrons_per_atom": 1.7, "centre_eV": -2.73, "lower_mark_eV": -6.2, "upper_mark_eV": -0.5}, "Rh 4d": {"electrons_per_atom": 8.4, "centre_eV": -3.0, "lower_mark_eV": -5.4, "upper_mark_eV": -1.1}, "Si 3p": {"electrons_per_atom": 2.7, "centre_eV": -4.51, "lower_mark_eV": -6.3, "upper_mark_eV": -1.4}}, "states_at_the_fermi_level_per_eV_per_atom": 0.39, "mean_states_per_eV_per_atom_in_ranges_from_the_fermi_level": {"−1.5 to 0 eV": 0.69, "−0.3 to 0 eV": 0.53, "0 to 0.3 eV": 0.24, "0 to 1.5 eV": 0.41}, "shares_at_the_fermi_level_percent": {"Rh 4d": 69, "Si 3p": 12, "Sc 3d": 10, "the rest": 9}, "states_at_the_fermi_level_per_eV_per_atom_of_its_element": {"Sc 3d": 0.28, "Rh 4d": 0.47, "Si 3p": 0.16}}, "ground_state": {"method": "r²SCAN", "program": "our DFT code", "energy_above_hull_meV_per_atom": 0, "magnetic_order": "none"}, "notes_on_the_results": {"notes": ["Within 1.5 eV of the Fermi level the density of states, per eV and atom and averaged over about 0.1 eV, is highest (1.13) at the lower end of that range. Within 1.5 eV of the Fermi level it is lowest (0.20) at +0.20 eV."]}, "run_times": {"this_property": ["Our DFT code, r²SCAN single point with density of states (28 atoms, 144 k-points, 768-point k-mesh for the density of states): 2.0 min on 16 vCPUs (AMD EPYC)."]}}